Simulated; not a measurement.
{"formula": "Ca3EuN2I2", "space_group": "Pm", "property": "band gap", "method": {"name": "HSE06, without phonons or spin–orbit coupling", "program": "our DFT code", "known_error": "In our tests on three rock-salt chalcogenides of divalent europium, HSE06's gap was 1 to 1.5 eV narrower than the measured one, and we have no test on its other compounds."}, "notes": ["The least direct gap is taken within one spin.", "With divalent europium this gap depends on the code: VASP's is usually about 0.3 eV narrower than our DFT code's.", "Spin–orbit coupling, which is left out, may narrow this gap.", "In our tests on 207 iodides, it took 0.2 eV off the gap in the median, and up to 0.5.", "HSE06 with spin–orbit coupling isn't set up here for magnets.", "Coordinates of k are in the reciprocal axes of the conventional cell.", "The remaining notes are on the crystal's structure and ground state.", "r²SCAN can make the volume of a compound of divalent Eu 5% too small.", "r²SCAN puts europium's filled 4f states too high, so the real gap may be much wider than r²SCAN's.", "The ground state's two gaps alone don't show whether spin–orbit coupling has inverted the bands.", "r²SCAN can choose the wrong magnetic order, or give one to a crystal that really has none."], "structure": {"cell": {"a": 6.635, "b": 3.825, "c": 7.696, "beta": 106.78}, "sites": [["Ca", "1a", 0, 0, 0], ["Ca", "1a", 0.4408, 0, 0.3295], ["Ca", "1b", 0.4969, 0.5, 0.0026], ["Eu", "1b", 0.9443, 0.5, 0.3365], ["N", "1a", 0.7185, 0, 0.1669], ["N", "1b", 0.2214, 0.5, 0.1659], ["I", "1a", 0.2257, 0, 0.6774], ["I", "1b", 0.7186, 0.5, 0.6711]], "relaxed_in": "r²SCAN", "starting_structure": "a calculated one, made by putting other elements into a structure from the Materials Project or the Crystallography Open Database and relaxing it with the learned potential PET-OMat"}, "values": {"band_gap_eV": 1.68, "gap_type": "indirect, but nearly direct", "valence_top_at": "zone-boundary point k = (0, 0.5, 0.5)", "conduction_bottom_at": "zone-boundary point k = (0.5, 0.5, −0.5)", "least_direct_gap_eV": 1.7, "least_direct_gap_at": "zone-boundary point k = (0.5, 0.5, −0.5)", "band_gap_with_spin_orbit_eV": null}, "ground_state": {"method": "r²SCAN", "program": "our DFT code", "energy_above_hull_meV_per_atom": 12, "band_gap_eV": 0.29, "band_gap_with_spin_orbit_eV": 0.13, "magnetic_order": "ferromagnetic"}, "notes_on_the_results": {"notes": ["Both edges belong to the majority spin.", "The remaining notes are on the crystal's structure and ground state.", "Another structure of this formula, one from OQMD in space group P3m1, lies 7 meV per atom below the crystal."]}, "run_times": {"this_property": ["Our DFT code, HSE06 single point with band energies (8 atoms, 48 k-points, bands at 4 k-points, spin-polarised): 44 s on 16 vCPUs (Intel Xeon)."]}}